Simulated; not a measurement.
{"formula": "Zn2SnO4", "space_group": "P4_122", "property": "a dopant's or impurity's charge states, levels and formation energy", "of": {"defect": "Mg on Sn's site"}, "series": ["Guests on Sn's site in Zn2SnO4 (P4_122)", "Mg on Sn's site in different crystals"], "results": {"r²SCAN": {"method": {"name": "r²SCAN supercell at one k-point, searched from several starting structures in PBEsol, corrected for its size, and set against HSE06's band edges, with the energies of the states that are stable or nearly so from a larger supercell of 280 atoms", "program": "VASP 6.6.1 for the supercells and the alignment of the band edges, and our DFT code for the host's permittivities, gap in HSE06 and competing phases, with our own scripts for the search, the relaxations and the size correction", "known_error": "As it's run here, against 16 measured levels of s and p elements on a site (12 in Si or Ge), this method was 0.09 eV off on average, or 7% of the gap (34% at worst), where guessing mid-gap is 31% off. That passed our mark. It gave no value for 2 more. The tests of the method as it's run here weren't blind: the calculation, and our rules for which values count, were refined after results on those cases had been seen, though nothing was fitted to them. Formation energies were checked only for 8 interstitial 3d metals in Si, and were 0.43 eV (16%) from measured ones on average, and mostly too low.", "formation_energies": "They are VASP's, all raised by 0.19 eV, which is our DFT code's difference from it on single points at a charge of −1, each with its own elements. That is because VASP's PAW files here are lighter."}, "values": {"host_band_gap_in_HSE06_eV": 3.27, "stable_charges": [0, -1, -2], "further_charges_may_be_stable": true, "transition_levels": [{"charges": "0/-1", "above_valence_band_eV": 1.21, "below_conduction_band_eV": 2.06}, {"charges": "-1/-2", "above_valence_band_eV": 1.75, "below_conduction_band_eV": 1.52}], "formation_energy_with_fermi_level_at_valence_band_top_eV": {"0": 3.23, "-1": 4.44, "-2": 6.18}, "formation_energy_with_fermi_level_in_mid_gap_eV": 2.8, "growth_for_these_energies": {"favours_the_defect": "most", "chemical_potentials_from_elements_at_0_K_eV": {"Mg": -5.0, "Sn": -3.41}, "in_equilibrium_with": ["the phases into which the crystal would decompose, in its place", "O₂ gas at 1000 K and 1 bar", "solid ZnO from the Materials Project", "solid SnO₂ from the Materials Project", "solid MgZnSnO₄ (structure from our own calculations)"]}, "unpaired_electrons": {"0": 0, "-1": 1, "-2": 0}, "capture_of_a_carrier": {"charge_before": -2, "captures": "hole", "zero_phonon_line_eV": 1.75, "relaxation_energy_eV": null, "mean_phonon_energy_meV": null, "huang_rhys_factor": null, "classical_barrier_to_nonradiative_capture_eV": null, "emission_peak_if_radiative_eV": null, "emission_width_at_300_K_eV": null}}, "bader_charges": {"method": "Bader's partition of r²SCAN's density in our DFT code, on VASP's structures and spins, in units of e. They are usually much smaller than formal charges.", "by_the_cell's_charge": {"0": {"guest": 1.75, "atom_that_it_replaces": 2.53, "nearest_neighbours": [{"element": "O", "count": 6, "mean_charge": -1.17, "in_the_perfect_crystal": -1.31}]}, "−1": {"guest": 1.75, "atom_that_it_replaces": 2.53, "nearest_neighbours": [{"element": "O", "count": 6, "mean_charge": -1.31, "in_the_perfect_crystal": -1.31}]}, "−2": {"guest": 1.75, "atom_that_it_replaces": 2.53, "nearest_neighbours": [{"element": "O", "count": 6, "mean_charge": -1.37, "in_the_perfect_crystal": -1.31}]}}}, "second_code": {"method": "Our DFT code repeated the stable states in r²SCAN as single points on VASP's structures and spins, with its own PAW files and its own energies of the elements. It then searched each for a lower electronic state, with the spin free and the atoms held. The structures, the band edges, any change in a larger supercell and any hydrogen-like estimate are taken from the first calculation, so those aren't checked.", "levels_above_valence_band": {"(0/−1)": {"VASP_eV": 1.21, "dft_eV": 1.27, "difference_as_percent_of_the_gap": 1.7}, "(−1/−2)": {"VASP_eV": 1.75, "dft_eV": 1.73, "difference_as_percent_of_the_gap": -0.5}}, "formation_energy_from_the_elements_in_mid_gap": {"dft_eV": 1.21, "difference_as_percent": 18.9}, "search_by_charge": {"0": "It found no state more than 0.05 eV lower.", "−1": "It found no state more than 0.05 eV lower.", "−2": "It found no state more than 0.05 eV lower."}}, "g0w0": {"method": "Our DFT code ran G₀W₀ from r²SCAN, without spin–orbit coupling, on the host's own cell, with a k-mesh of 3×3×2, and on the defect's closed shells, with the supercell's 112 sites and one k-point. A closed shell's quasiparticle gives the level with the atoms held, and our own code corrects that for the cell's size, taking its charge as a point. VASP's energy of the relaxation that follows is added where an electron leaves, and subtracted where one arrives. A level that takes several electrons at once is the mean of its steps. These levels weren't converged in the cell's size or checked against measurements, and a d or f level can depend strongly on the functional from which G₀W₀ starts.", "host's_gap_eV": 3.85, "levels": {"(−1/−2)": {"r²SCAN's_level_as_percent_of_HSE06's_gap": 53, "G₀W₀'s_level_above_its_valence_band_eV": 1.43, "as_percent_of_its_gap": 37, "steps": [{"from_charge": -2, "to_charge": -1, "G₀W₀'s_level_with_the_atoms_held_eV": 1.09, "r²SCAN's_relaxation_energy_eV": 0.39, "change_in_a_larger_supercell_eV": -0.05, "doubt": "With the atoms held in the first supercell, the carrier may be mixed with its band, so this relaxation energy isn't settled, and the level is less sure."}]}}}}, "HSE06": {"method": {"name": "HSE06 supercell at one k-point, with the atoms relaxed from where r²SCAN left them after a search in PBEsol, and corrected for its size, with r²SCAN's changes of energy in a larger supercell of 280 atoms", "program": "Our DFT code, after the semilocal runs in VASP 6.6.1, with our own scripts for the search, the relaxations and the size correction", "known_error": "As it's run here, against 18 measured levels of s and p elements on a site (13 in Si or Ge), this method was 0.08 eV off on average, or 9% of the gap (36% at worst), and mostly too high, where guessing mid-gap is 32% off. That passed our mark. The tests of the method as it's run here weren't blind: the calculation, and our rules for which values count, were refined after results on those cases had been seen, though nothing was fitted to them."}, "values": {"host_band_gap_eV": 3.31, "stable_charges": [2, 1, 0, -2], "transition_levels": [{"charges": "+2/+1", "above_valence_band_eV": 0.14, "below_conduction_band_eV": 3.17}, {"charges": "+1/0", "above_valence_band_eV": 1.08, "below_conduction_band_eV": 2.23}, {"charges": "0/-2", "above_valence_band_eV": 1.6, "below_conduction_band_eV": 1.72}], "further_charges_may_be_stable": true}}, "DD-RSH-CAM": {"method": {"name": "DD-RSH-CAM supercell at one k-point, with the atoms relaxed from where r²SCAN left them after a search in PBEsol, and corrected for its size, with r²SCAN's changes of energy in a larger supercell of 280 atoms", "program": "Our DFT code, after the semilocal runs in VASP 6.6.1, with our own scripts for the search, the relaxations and the size correction", "known_error": "As it's run here, against 16 measured levels of s and p elements on a site (13 in Si or Ge), this method was 0.10 eV off on average, or 10% of the gap (42% at worst), and mostly too high, where guessing mid-gap is 31% off. That passed our mark. It gave no value for 2 more. The tests of the method as it's run here weren't blind: the calculation, and our rules for which values count, were refined after results on those cases had been seen, though nothing was fitted to them."}, "values": {"host_band_gap_eV": 4.78, "stable_charges": [2, 1, 0, -2], "transition_levels": [{"charges": "+2/+1", "above_valence_band_eV": 1.37, "below_conduction_band_eV": 3.41}, {"charges": "+1/0", "above_valence_band_eV": 2.27, "below_conduction_band_eV": 2.51}, {"charges": "0/-2", "above_valence_band_eV": 2.73, "below_conduction_band_eV": 2.05}], "capture_of_a_carrier": {"charge_before": 1, "captures": "electron", "zero_phonon_line_eV": 2.51, "relaxation_energy_eV": 1.94, "mean_phonon_energy_meV": 100, "huang_rhys_factor": null, "classical_barrier_to_nonradiative_capture_eV": 0.04, "emission_peak_if_radiative_eV": null, "emission_width_at_300_K_eV": null}, "further_charges_may_be_stable": true}}}, "formation_energy_from_the_elements_in_mid_gap": {"about": "The guest comes from its element at 0 K, and any atom that it replaces returns to its own, so no compound limits their chemical potentials. The Fermi level is in the middle of HSE06's gap, and each method has its own lowest charge there. The elements have r²SCAN's structures and magnetic orders in each method, but for weak moments and moves worth under 0.05 eV, and any change that r²SCAN found in a larger supercell is added in each. Unless it's noted otherwise, the r²SCAN and rev-vdW-DF2 values are VASP's, shifted by our DFT code's difference from it on single points in r²SCAN. The HSE06 value comes from the same code and supercells as its levels, with no dispersion forces. The rev-vdW-DF2 value comes from single points in VASP on r²SCAN's structures and spins, at each charge within 0.5 eV of the lowest in r²SCAN. HSE06's and rev-vdW-DF2's formation energies haven't been checked against measurements. The charge in mid-gap is −1 in r²SCAN, −2 in HSE06, −1 in rev-vdW-DF2.", "r²SCAN": {"program": "VASP, shifted towards our DFT code", "charge": -1, "energy_eV": 1.21}, "HSE06": {"program": "our DFT code", "charge": -2, "energy_eV": 1.34, "by_charge_with_fermi_level_at_valence_band_top_eV": {"+2": 0.23, "+1": 0.38, "0": 1.46, "−2": 4.65}}, "rev-vdW-DF2": {"program": "VASP, shifted towards our DFT code", "charge": -1, "energy_eV": 0.88}, "agreement": {"on_the_sign": "they agree", "spread_eV": 0.46, "spread_as_percent_of_the_mean_size": 40}}, "explaining_quantities": {"about": "These are for the first supercell, and the charges that came out stable, except those whose energy is only an estimate. Each functional relaxes from the last one's structure, and stops once it's predicted to gain under 8 meV more (16 in r²SCAN, after its first step), so distances may be a few hundredths of an Å off its own minimum, or still the last one's. One k-point can split bonds that should be equal, by as much as 6% for a soft centre in a narrow gap, and so a splitting of that size doesn't show a real distortion. A guest's move off its site may be false too. Orbitals are Kohn–Sham ones at the supercell's one k-point, which misses the band edges, and count from that functional's own valence-band top with no correction for the cell's charge, so they aren't transition levels. The nearest atoms needn't all be bonded.", "host_band_edges_on_r²SCAN's_structure_with_the_mean_potentials_aligned": {"r²SCAN": {"valence_band_top_eV": 0.0, "conduction_band_bottom_eV": 2.01}, "HSE06": {"valence_band_top_eV": -0.96, "conduction_band_bottom_eV": 2.31}}, "host_static_permittivity_in_r²SCAN_principal_values": [10.9, 10.9, 10.9], "r²SCAN": {"moments_and_shares": "within VASP's atomic spheres", "nearest_atoms_of_the_replaced_atom_Å": {"O": [2.04, 2.04, 2.08, 2.08, 2.11, 2.11]}, "by_charge": {"0": {"nearest_atoms_Å": {"O": [2.0, 2.0, 2.06, 2.06, 2.08, 2.08]}, "guest_off_its_site_Å": 0.26, "largest_move_of_a_host_atom_Å": 0.78, "the_cell's_moment_μB": 0, "highest_filled_orbital": {"eV": 0.14, "percent_on_the_guest": 0}, "lowest_empty_orbital": {"eV": 2.76, "percent_on_the_guest": 0}}, "-1": {"nearest_atoms_Å": {"O": [2.06, 2.06, 2.09, 2.09, 2.11, 2.12]}, "guest_off_its_site_Å": 0.04, "largest_move_of_a_host_atom_Å": 0.11, "the_cell's_moment_μB": 1, "moment_on_the_guest_μB": 0.0, "highest_filled_orbital": {"eV": 0.26, "percent_on_the_guest": 0}, "lowest_empty_orbital": {"eV": 0.36, "percent_on_the_guest": 0}}, "-2": {"nearest_atoms_Å": {"O": [2.03, 2.04, 2.1, 2.1, 2.15, 2.15]}, "guest_off_its_site_Å": 0.01, "largest_move_of_a_host_atom_Å": 0.13, "the_cell's_moment_μB": 0, "highest_filled_orbital": {"eV": 0.53, "percent_on_the_guest": 0}, "lowest_empty_orbital": {"eV": 2.88, "percent_on_the_guest": 0}}}}, "HSE06": {"moments_and_shares": "Hirshfeld's and Voronoi's, in our DFT code", "nearest_atoms_of_the_replaced_atom_Å": {"O": [2.03, 2.03, 2.07, 2.07, 2.1, 2.1]}, "by_charge": {"+2": {"nearest_atoms_Å": {"O": [1.92, 1.92, 2.03, 2.03, 2.44, 2.45]}, "guest_off_its_site_Å": 0.52, "largest_move_of_a_host_atom_Å": 1.04, "the_cell's_moment_μB": 2, "moment_on_the_guest_μB": 0.02, "highest_filled_orbital": {"eV": -0.02, "percent_on_the_guest": 0}, "lowest_empty_orbital": {"eV": 1.61, "percent_on_the_guest": 2}}, "+1": {"nearest_atoms_Å": {"O": [1.97, 1.97, 2.07, 2.07, 2.13, 2.13]}, "guest_off_its_site_Å": 0.32, "largest_move_of_a_host_atom_Å": 0.91, "the_cell's_moment_μB": 1, "moment_on_the_guest_μB": 0.01, "highest_filled_orbital": {"eV": 0.0, "percent_on_the_guest": 0}, "lowest_empty_orbital": {"eV": 2.42, "percent_on_the_guest": 0}}, "0": {"nearest_atoms_Å": {"O": [2.0, 2.0, 2.06, 2.06, 2.09, 2.09]}, "guest_off_its_site_Å": 0.25, "largest_move_of_a_host_atom_Å": 0.81, "the_cell's_moment_μB": 0, "highest_filled_orbital": {"eV": 0.25, "percent_on_the_guest": 0}, "lowest_empty_orbital": {"eV": 4.06, "percent_on_the_guest": 0}}, "-2": {"nearest_atoms_Å": {"O": [2.04, 2.04, 2.11, 2.1, 2.16, 2.16]}, "guest_off_its_site_Å": 0.02, "largest_move_of_a_host_atom_Å": 0.12, "the_cell's_moment_μB": 0, "highest_filled_orbital": {"eV": 0.55, "percent_on_the_guest": 0}, "lowest_empty_orbital": {"eV": 4.17, "percent_on_the_guest": 0}}}}, "DD-RSH-CAM": {"moments_and_shares": "Hirshfeld's and Voronoi's, in our DFT code", "nearest_atoms_of_the_replaced_atom_Å": {"O": [2.01, 2.02, 2.06, 2.06, 2.09, 2.09]}, "by_charge": {"+2": {"nearest_atoms_Å": {"O": [1.91, 1.91, 2.02, 2.02, 2.46, 2.46]}, "guest_off_its_site_Å": 0.54, "largest_move_of_a_host_atom_Å": 1.04, "the_cell's_moment_μB": 2, "moment_on_the_guest_μB": 0.01, "highest_filled_orbital": {"eV": -0.01, "percent_on_the_guest": 0}, "lowest_empty_orbital": {"eV": 3.84, "percent_on_the_guest": 2}}, "+1": {"nearest_atoms_Å": {"O": [1.96, 1.96, 2.07, 2.07, 2.13, 2.13]}, "guest_off_its_site_Å": 0.32, "largest_move_of_a_host_atom_Å": 0.92, "the_cell's_moment_μB": 1, "moment_on_the_guest_μB": 0.0, "highest_filled_orbital": {"eV": 0.0, "percent_on_the_guest": 0}, "lowest_empty_orbital": {"eV": 4.61, "percent_on_the_guest": 0}}, "0": {"nearest_atoms_Å": {"O": [2.0, 2.0, 2.04, 2.04, 2.08, 2.08]}, "guest_off_its_site_Å": 0.24, "largest_move_of_a_host_atom_Å": 0.81, "the_cell's_moment_μB": 0, "highest_filled_orbital": {"eV": 0.34, "percent_on_the_guest": 0}, "lowest_empty_orbital": {"eV": 5.55, "percent_on_the_guest": 0}}, "-2": {"nearest_atoms_Å": {"O": [2.03, 2.03, 2.1, 2.1, 2.16, 2.16]}, "guest_off_its_site_Å": 0.03, "largest_move_of_a_host_atom_Å": 0.12, "the_cell's_moment_μB": 0, "highest_filled_orbital": {"eV": 0.63, "percent_on_the_guest": 0}, "lowest_empty_orbital": {"eV": 5.67, "percent_on_the_guest": 0}}}}}, "structure": {"host": {"relaxed_in": "r²SCAN", "relaxed_by": "our DFT code", "cell": {"a": 6.133, "c": 8.615}, "sites": [["Zn", "4a", 0, 0.225, 0], ["Zn", "4c", 0.2538, 0.2538, 0.375], ["Sn", "4b", 0.5, 0.2339, 0], ["O", "8d", 0.0103, 0.2554, 0.7561], ["O", "8d", 0.2574, 0.4776, 0.9901]], "starting_structure": "a calculated one from the Alexandria database"}, "defect_in_r²SCAN": {"supercell_vectors_Å": [[6.133, 6.133, -8.615], [6.133, -6.133, -8.615], [-6.133, 6.133, -8.615]], "the_16_nearest_atoms_from_the_guest_by_charge_Å": {"0": [["O", -1.56, 1.25, -0.09], ["O", 1.56, 1.25, 0.1], ["O", 0.76, -1.91, 0.02], ["O", -0.77, -1.91, -0.02], ["O", 0.14, -0.09, 2.07], ["O", -0.14, -0.09, -2.07], ["Sn", -1.59, 1.36, -2.15], ["Sn", 1.58, 1.36, 2.16], ["Zn", 1.49, -1.66, 2.14], ["Zn", -1.49, -1.66, -2.14], ["Zn", 3.1, -0.1, 0.04], ["Zn", -3.1, -0.1, -0.04], ["Zn", 1.52, 2.85, -1.07], ["Zn", -1.53, 2.85, 1.07], ["Zn", 1.46, -0.14, -3.2], ["Zn", -1.46, -0.13, 3.2]], "-1": [["O", 1.5, -1.4, 0.05], ["O", -1.5, -1.41, -0.05], ["O", 0.15, 0.09, 2.08], ["O", -0.16, 0.09, -2.08], ["O", 1.53, 1.46, 0.07], ["O", -1.54, 1.45, -0.08], ["Zn", 2.98, -0.06, -0.03], ["Zn", -2.98, -0.06, 0.02], ["Zn", 1.59, -1.44, 2.1], ["Zn", -1.6, -1.44, -2.1], ["Sn", 1.59, 1.56, 2.11], ["Sn", -1.59, 1.57, -2.12], ["Zn", 1.44, 0.09, -3.19], ["Zn", -1.45, 0.09, 3.19], ["Zn", 1.52, -2.99, -1.05], ["Zn", -1.53, -2.99, 1.05]], "-2": [["O", 1.5, -1.37, 0.05], ["O", -1.5, -1.37, -0.05], ["O", -0.15, 0.15, -2.09], ["O", 0.15, 0.15, 2.09], ["O", -1.53, 1.52, -0.07], ["O", 1.52, 1.52, 0.07], ["Zn", 2.96, -0.04, -0.04], ["Zn", -2.96, -0.04, 0.04], ["Zn", 1.6, -1.39, 2.07], ["Zn", -1.6, -1.39, -2.06], ["Sn", 1.59, 1.62, 2.1], ["Sn", -1.59, 1.61, -2.1], ["Zn", 1.51, -2.93, -1.03], ["Zn", -1.51, -2.93, 1.04], ["Zn", 1.45, 0.14, -3.18], ["Zn", -1.45, 0.14, 3.19]]}}}, "notes": {"on all the methods": ["Charges from +2 to −2 were calculated, in a supercell of 112 atoms whose images lie 12.2 Å apart. There, at one mean-value k-point, away from Γ, VASP relaxed 80 defect structures with PBEsol, and then, with r²SCAN, the best at each charge that the defect held. A relaxation stops, often at its first step in the second functional, once it is predicted to gain under 4 meV more in the first or 8 meV in the second (16 after its first step), and that gain is counted. One that runs out of steps may have up to 50 meV left. The size correction (after Kumagai and Oba) uses a static permittivity of 10.9. Of the structures in PBEsol, 44 began from random distortions, at charges of +2, +1, 0, −1 and −2, and twelve of these came to no usable end. Where PBEsol left other forms near the best there, the lowest few were relaxed in r²SCAN too. That stage found no clearly lower state that is counted. Afterwards the best structure was relaxed again in r²SCAN with another net moment: 2 μB at +2. Such starting structures were picked by the spins that a hybrid or a second code had found in a first pass, by close d orbitals, or by the next charge's new spin. That gave a lower state, in the first supercell by 0.08 eV at +2 (from 0 to 2 μB).", "This Mg has no valence electron left to give once the defect's charge is −2, so at 0 the further holes are on the host's atoms.", "Only the nearest neighbours are listed, so longer bonds may be left out.", "Every value leaves out spin–orbit coupling, which in r²SCAN hardly changes the host's gap.", "The host was relaxed with its symmetry kept. On a coarser k-mesh that both codes took, VASP's gap with the supercell's PAW files differs from our DFT code's in HSE06 by −0.052 eV (−1.6%), and in DD-RSH-CAM by −0.070 eV (−1.5%). The conduction-band bottom is set by our DFT code's gap, so depths below it from VASP's cells would change by as much against VASP's own.", "DD-RSH-CAM's share of exact exchange comes from the electronic permittivity in r²SCAN, and wasn't made self-consistent. Fitted to the screening in the random-phase approximation on r²SCAN's bands, its inverse range is 1.46 Å⁻¹.", "The search can still miss a lower structure. In 91 settled defects of a random sample, twelve further random starting structures at each charge that they held lowered the least energy at some Fermi level by over 0.1 eV in 11, in r²SCAN's first supercell. The median of those falls was 0.4 eV (17% of the gap), and the largest 1.9 eV. Counting unstable charges too, 27 of 424 states fell by over 0.1 eV. This record's values include no such further random structures.", "To scale any error here, 0.1 eV is 3.1% of this crystal's gap in HSE06. The tests and other runs of ours that the methods' notes cite mostly used earlier builds of the programs."], "on r²SCAN": ["Aligned by the mean electrostatic potential, HSE06's valence-band top lies 0.96 eV below r²SCAN's, and its conduction-band bottom 0.30 eV above r²SCAN's, whose gap is 2.01 eV with the supercell's settings. Unless it is said below, a deep level stays put while those edges move, so its depth changes by that edge's shift.", "With r²SCAN, VASP also relaxed the states that are stable or nearly so in a larger supercell, of 280 atoms whose images lie 16.2 Å apart, and corrected them likewise. That changed their energies by −0.02 eV at +1, −0.01 eV at 0, +0.01 eV at −1, +0.04 eV at −1 with the hole trapped, +0.04 eV at −1 with the hole trapped in another way and −0.04 eV at −2. The results include those changes, while the structures and the relaxation that follows a capture are the first cell's. Any other charge takes the change of the nearest one that was repeated without a trapped carrier. Counting from the valence-band top, the first cell alone gave (0/−1) at 1.19 eV; (−1/−2) at 1.80 eV.", "It isn't clear whether one of its orbitals shifts with a band edge from r²SCAN to HSE06, which leaves its donor level (between 2.32 and 3.27 eV below the conduction-band bottom) unsettled.", "At a charge of −2, it has 6 O at 2.03 to 2.15 Å, where Sn had 6 O at 2.03 to 2.11 Å. At a charge of −1, with one unpaired electron and 43% of the atoms' spin on two O, it has 6 O at 2.06 to 2.12 Å, where Sn had 6 O at 2.03 to 2.11 Å. At a charge of 0, it has 6 O at 2.00 to 2.08 Å, where Sn had 6 O at 2.03 to 2.11 Å, and lies 0.3 Å off the site, and 2 O atoms have moved 0.8 Å off their sites, and two O have formed a bond of 1.53 Å.", "These energies put the crystal 7 meV per atom above its competing phases of other formulas, which is within the functional's error, so it is taken as level with them, which narrows the chemical potentials' range or fixes them.", "At a charge of −2 the defect can capture a hole from the valence-band top, which frees 1.75 eV. The atoms then move, by 1.0 amu^½ Å in mass-weighted distance. Any error in HSE06's gap passes into these energies. With the atoms held, the captured hole's level lies near its band as the supercell's own run has that, which needn't be at the edge from which these energies count. So it may be mixed with that band's states, which would weaken the forces, and the relaxation energy, the phonons' energy, the Huang–Rhys factor, the barrier and any emission aren't settled. The hole is taken from its band's edge, though by this method it first traps itself in this crystal, by 0.42 eV, which would lower the zero-phonon line by as much. In our tests of an earlier version of this method in GaN, emission peaks were 0.15 to 0.9 eV too low, or 4 to 26% of its gap.", "These numbers aren't settled, and are only for information. With the Fermi level at the valence-band top, the formation energy came out at 3.55 eV at a charge of +2 and 3.24 eV at +1.", "O₂ is taken as no richer than at 1000 K and 1 bar, and all else is at 0 K. With the Fermi level less than 0.18 eV below the conduction-band bottom its energy is below zero, so it would form until it had pushed the Fermi level back.", "HSE06 often makes so wide a gap too narrow, by a few tenths of an eV or, in the widest, by over 2 eV, so levels may lie further from one edge or both than is given, and one just inside the true gap may be missed. The edges' error also passes into the formation energies of charged states, and of those with a shallow or localised carrier.", "The chemical potentials rest on energies at 0 K in r²SCAN, by our DFT code, of the elements, the host and any competing phases, each relaxed within its symmetry and searched for lower magnetic states in small cells. Those phases were picked from lists of known and predicted crystals by earlier calculations and learned potentials' estimates, so one may have been missed. Unmeasured cells that seem to be only the host with a little of the guest weren't counted.", "The potentials depend on a compound of which our lists have no measured structure. If it isn't really so stable, the defect would usually cost less.", "Between the charges 0 and −1 this Mg's Bader charge changes by only 0.01 e, so the carriers that make that difference probably lie mostly on the host's atoms.", "Between the charges −1 and −2 this Mg's Bader charge changes by only 0.01 e, so the carriers that make that difference probably lie mostly on the host's atoms."], "on HSE06": ["Our DFT code then relaxed the perfect cell and seven of the defect's structures in HSE06, on the same lattice. The perfect cell's atoms moved by up to 0.02 Å, which gained 0.13 eV, and the defect's structures were given the same moves beforehand. The valence-band top and the gap of 3.31 eV are HSE06's by our DFT code for the crystal's own cell, whose atoms were relaxed likewise, but on a k-mesh and with its symmetry kept. That widened the gap by 0.04 eV.", "At each structure's end our DFT code searched for a lower electronic state, with the net spin free. The atoms were held in that search, so it can miss a state that is lower only once they have moved. At a charge of +2 the state that counts is that search's, with two unpaired electrons, and lies 1.00 eV below the state with no net spin from which the search began, which is part of its gain on relaxing.", "With r²SCAN, VASP also relaxed the states that are stable or nearly so in a larger supercell, of 280 atoms whose images lie 16.2 Å apart, and corrected them likewise. That changed their energies by −0.02 eV at +1, −0.01 eV at 0, +0.01 eV at −1 and −0.04 eV at −2. HSE06 wasn't run in that cell, and its energies at those charges are given the same changes. Any other charge takes the change of the nearest one that was repeated without a trapped carrier. Where its own hole is spread and not trapped, that state takes the change of the one without it.", "As the Fermi level rises through the gap, the defect's charge goes from +2 to +1, then 0, then −2. (+2/+1) lies 0.14 eV above the valence-band top and 3.17 eV below the conduction-band bottom. (+1/0) lies 1.08 eV above the valence-band top and 2.23 eV below the conduction-band bottom. (0/−2) lies 1.60 eV above the valence-band top and 1.72 eV below the conduction-band bottom. It takes more than one electron at once (negative U), and there the charge −1 lies 0.26 eV higher.", "Counting from the valence-band top, the study from r²SCAN's energies, in HSE06's gap of 3.27 eV on r²SCAN's structure, has (0/−1) at 1.21 eV; (−1/−2) at 1.75 eV.", "At a charge of −2, it has 6 O at 2.04 to 2.16 Å, where Sn had 6 O at 2.02 to 2.10 Å. At a charge of 0, it has 6 O at 2.00 to 2.09 Å, where Sn had 6 O at 2.02 to 2.10 Å, and 2 O atoms have moved 0.8 Å off their sites, and two O have formed a bond of 1.49 Å. At a charge of +1, with one unpaired electron and 90% of the atoms' spin on two O, it has 6 O at 1.97 to 2.13 Å, where Sn had 6 O at 2.02 to 2.10 Å, and lies 0.3 Å off the site, and 2 O atoms have moved 0.9 Å off their sites, and two O have formed a bond of 1.31 Å. At a charge of +2, with two unpaired electrons and 91% of the atoms' spin on two O, it has 4 O at 1.92 to 2.03 Å, where Sn had 6 O at 2.02 to 2.10 Å (of which 2 O are now 2.44 Å away), and lies 0.5 Å off the site, and 2 O atoms have moved 1.0 Å off their sites, and two O have formed a bond of 1.20 Å.", "The defect's own relaxation in HSE06 gained 1.50 eV at +2, 0.69 eV at +1, 0.04 eV at 0, 0.09 eV at −1 and 0.03 eV at −2.", "The following capture's numbers are only for information, and aren't settled, since one of its two states isn't counted as stable. At a charge of −1 the defect can capture a hole from the valence-band top, which frees 1.86 eV. The atoms then move, by 5.6 amu^½ Å in mass-weighted distance, and give 2.24 eV to phonons, which is more than that, so it gives off no light. Of that relaxation, 0.24 eV is the correction for the cell's size, mostly for the ions' polarisation beyond it. The motion and its forces are only those within the cell. By the forces that set off that motion, the phonons' mean energy is 12 meV, and so the Huang–Rhys factor is 181. The two states' parabolas cross 0.02 eV up, which is the classical barrier to capture without light. Any error in HSE06's gap passes into these energies. This capture is at the level (0/−1), 1.86 eV above the valence-band top and 1.45 eV below the conduction-band bottom. That isn't among the levels above, since the state at a charge of −1 misses being stable by 0.26 eV where it comes nearest. In that state, with one unpaired electron and 67% of the atoms' spin on one O, it has 6 O at 2.03 to 2.13 Å, where Sn had 6 O at 2.02 to 2.10 Å.", "That near the valence-band top, and at so high a charge, (+2/+1) may not lie in the gap at all, given the error of the correction for the cell's size.", "In the study in r²SCAN, the last hole at a charge of +2 and +1 is bound hardly more deeply, if at all, than one that traps itself in the perfect crystal, which gains 0.42 eV with its self-interaction avoided. So it may belong or pass to the host, and those charges may not be stable. HSE06 often makes so wide a gap too narrow, by a few tenths of an eV or, in the widest, by over 2 eV, so levels may lie further from one edge or both than is given, and one just inside the true gap may be missed.", "The search didn't go past a charge of +2, at which two O are bonded to each other. Such a state can often take a further hole, so a higher charge may be stable.", "The search can miss holes that are trapped on separate anions, and the hybrid was given a further start for them only where its notes say so, on one choice of atoms. So a state with several holes may lie lower than any here, by some tenths of an eV or more, which would move or add levels on the valence band's side."], "on DD-RSH-CAM": ["Our DFT code then relaxed the perfect cell and seven of the defect's structures in DD-RSH-CAM, on the same lattice. The perfect cell's atoms moved by up to 0.04 Å, which gained 0.55 eV, and the defect's structures were given the same moves beforehand. The valence-band top and the gap of 4.78 eV are DD-RSH-CAM's by our DFT code for the crystal's own cell, whose atoms were relaxed likewise, but on a k-mesh and with its symmetry kept. That widened the gap by 0.08 eV. DD-RSH-CAM's share of exact exchange falls from 100% at short range to 24% at long range, which is the inverse of the crystal's electronic permittivity, and is half way between at 0.3 Å.", "At each structure's end our DFT code searched for a lower electronic state, with the net spin free. The atoms were held in that search, so it can miss a state that is lower only once they have moved. At a charge of +2 the state that counts is that search's, with two unpaired electrons, and lies 1.28 eV below the state with no net spin from which the search began, which is part of its gain on relaxing.", "With r²SCAN, VASP also relaxed the states that are stable or nearly so in a larger supercell, of 280 atoms whose images lie 16.2 Å apart, and corrected them likewise. That changed their energies by −0.02 eV at +1, −0.01 eV at 0, +0.01 eV at −1 and −0.04 eV at −2. DD-RSH-CAM wasn't run in that cell, and its energies at those charges are given the same changes. Any other charge takes the change of the nearest one that was repeated without a trapped carrier. Where its own hole is spread and not trapped, that state takes the change of the one without it.", "As the Fermi level rises through the gap, the defect's charge goes from +2 to +1, then 0, then −2. (+2/+1) lies 1.37 eV above the valence-band top and 3.41 eV below the conduction-band bottom. (+1/0) lies 2.27 eV above the valence-band top and 2.51 eV below the conduction-band bottom. (0/−2) lies 2.73 eV above the valence-band top and 2.05 eV below the conduction-band bottom. It takes more than one electron at once (negative U), and there the charge −1 lies 0.11 eV higher.", "Counting from the valence-band top, the study from r²SCAN's energies, in HSE06's gap of 3.3 eV, has (0/−1) at 1.21 eV; (−1/−2) at 1.75 eV. That puts (0/−1) 2.06 eV and (−1/−2) 1.52 eV below HSE06's conduction-band bottom.", "At a charge of −2, it has 6 O at 2.03 to 2.16 Å, where Sn had 6 O at 2.01 to 2.09 Å. At a charge of 0, it has 6 O at 2.00 to 2.08 Å, where Sn had 6 O at 2.01 to 2.09 Å, and 2 O atoms have moved 0.8 Å off their sites, and two O have formed a bond of 1.47 Å. At a charge of +1, with one unpaired electron and 94% of the atoms' spin on two O, it has 6 O at 1.96 to 2.13 Å, where Sn had 6 O at 2.01 to 2.09 Å, and lies 0.3 Å off the site, and 2 O atoms have moved 0.9 Å off their sites, and two O have formed a bond of 1.29 Å. At a charge of +2, with two unpaired electrons and 95% of the atoms' spin on two O, it has 4 O at 1.91 to 2.02 Å, where Sn had 6 O at 2.01 to 2.09 Å (of which 2 O are now 2.46 Å away), and lies 0.5 Å off the site, and 2 O atoms have moved 1.0 Å off their sites, and two O have formed a bond of 1.17 Å.", "The defect's own relaxation in DD-RSH-CAM gained 3.21 eV at +2, 1.05 eV at +1, 0.07 eV at 0, 0.62 eV at −1 and 0.05 eV at −2.", "At a charge of +1 the defect can capture an electron from the conduction-band bottom, which frees 2.51 eV. The atoms then move, by 4.2 amu^½ Å in mass-weighted distance, and give 1.94 eV to phonons, so the emission peaks at 0.57 eV. Of that relaxation, 0.30 eV is the correction for the cell's size, mostly for the ions' polarisation beyond it. The motion and its forces are only those within the cell. By the forces that set off that motion, the phonons' mean energy is 100 meV. That makes the band 1.04 eV wide at half its height in the cold, and 1.06 eV at 300 K. The two states' parabolas cross 0.04 eV up, which is the classical barrier to capture without light. Any error in DD-RSH-CAM's gap passes into these energies. Stiff modes rule the phonons' mean energy, and far softer ones the atoms' motion, so that Huang–Rhys factor can't be trusted. By these energies so much of what the capture frees goes to phonons that it would hardly give light, so its peak and width are only for information. This hybrid's light, as it's calculated here, wasn't checked against measurement.", "In the study in r²SCAN, the last hole at a charge of +2 and +1 is bound hardly more deeply, if at all, than one that traps itself in the perfect crystal, which gains 0.42 eV with its self-interaction avoided. So it may belong or pass to the host, and those charges may not be stable. In our tests on oxides of Zn, Cd or main-group metals, DD-RSH-CAM's gap was usually wider than the measured one, in nine of them by 0.7 eV on average. So this gap may be too wide, and levels may lie nearer one edge or both than is given.", "The search didn't go past a charge of +2, at which two O are bonded to each other. Such a state can often take a further hole, so a higher charge may be stable.", "The search can miss holes that are trapped on separate anions, and the hybrid was given a further start for them only where its notes say so, on one choice of atoms. So a state with several holes may lie lower than any here, by some tenths of an eV or more, which would move or add levels on the valence band's side."]}, "run_times": ["HSE06 single point, with a search for lower states, in our DFT code (112 atoms): 18 s on one H100.", "HSE06 relaxation, with a search for lower states, in our DFT code (112 atoms): 21 s on one H200.", "HSE06 band edges of the host in our DFT code (28 atoms): 30 s on 16 vCPUs (AMD EPYC).", "HSE06 relaxation of the host's own cell in our DFT code (28 atoms): 87 s on 8 vCPUs (AMD EPYC).", "HSE06 band edges of the host in our DFT code (28 atoms): 61 s on 8 vCPUs (AMD EPYC).", "HSE06 relaxation, with a search for lower states, in our DFT code, 7 runs (112 atoms): 452 to 3,124 s each on 16 vCPUs (AMD EPYC).", "DD-RSH-CAM single point, with a search for lower states, in our DFT code, 2 runs (112 atoms): 232 to 419 s each on 16 vCPUs (AMD EPYC).", "DD-RSH-CAM relaxation, with a search for lower states, in our DFT code, 8 runs (112 atoms): 544 to 6,733 s each on 16 vCPUs (AMD EPYC, Intel Xeon).", "DD-RSH-CAM band edges of the host in our DFT code (28 atoms): 41 s on 16 vCPUs (AMD EPYC).", "DD-RSH-CAM relaxation of the host's own cell in our DFT code (28 atoms): 169 s on 8 vCPUs (Intel Xeon).", "DD-RSH-CAM band edges of the host in our DFT code (28 atoms): 123 s on 8 vCPUs (AMD EPYC).", "HSE06 single point, with a search for lower states, in our DFT code (112 atoms): 289 s on 16 vCPUs (AMD EPYC).", "HSE06 single point of a reference in our DFT code, 2 runs (2 atoms): 22 to 24 s each on 8 vCPUs (AMD EPYC).", "r²SCAN single point, with a search for lower states, in our DFT code, 4 runs (112 atoms): 60 to 127 s each on 16 vCPUs (AMD EPYC, Intel Xeon).", "r²SCAN single point of a reference in our DFT code, 2 runs (2 atoms): 3 to 4 s each on 8 vCPUs (AMD EPYC).", "G₀W₀ of the host in our DFT code (28 atoms): 31 s on 16 vCPUs (AMD EPYC).", "G₀W₀ of a doped supercell in our DFT code (112 atoms): 413 s on 16 vCPUs (Intel Xeon)."]}